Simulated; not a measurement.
{"material": "Al(001) on ZrC(001) (rock salt structure)", "family": "metal films on ceramics with which they would react", "design": {"metal": "Al(001)", "substrate": "ZrC(001)"}, "interface": "Al(001) on ZrC(001) (rock salt structure)", "metal_structure": "fcc", "model": "A clean film on a clean face, at 0 K. It is strained to a common cell with at least six of its atoms to a layer, and never to a smaller one or a multiple of that, even where the two lattices match, so it usually meets the face at many different sites. The work of adhesion is the work to part them, or twice the metal's surface energy if that is less. The contact angle follows from it by the Young–Dupré equation.", "method": "r²SCAN+rVV10 with PAW at 450 eV, in the DFT code. The learned potential PET-MAD searched for the face's reconstruction and the film's placing, and DFT relaxed the lowest that it found, with the ceramic's lower half held and the film's outer layers rigid. There is no dipole correction. Each material's crystal and surface energy, and an insulator's band edges, were calculated once beforehand, and aren't among this design's timed runs.", "check_against_measurements": {"summary": "This method failed its check. On 45 pairs that would react, changes in the work of adhesion were 1.3 J/m² from those of liquid drops, mostly read at second hand, where 0.45 was allowed and predicting none gives 0.94. Under half of the large changes had the right sign. The drops' works were divided by 0.78, for temperature. A real drop lies on the products of its reaction, while this film lies on the unreacted crystal. The angle was not scored, and the height and any barrier are unchecked.", "properties": {}}, "caution": "Some of these results are doubtful; see the notes after them.", "work_of_adhesion_J_per_m2": 2.21, "work_to_part_J_per_m2": 2.21, "work_to_part_before_sides_relax_J_per_m2": 3.08, "work_to_part_by_PET_MAD_J_per_m2": 2.11, "given_back_as_sides_relax_J_per_m2": {"film": 0.85, "ceramic": 0.02}, "contact_angle_degrees": 32, "metal_surface_energy_J_per_m2": 1.2, "ceramic_surface_energy_mean_of_both_faces_J_per_m2": 2.0, "first_layer_above_highest_ceramic_atom_angstrom": 2.3, "first_layer_to_nearest_ceramic_atom": {"Al–Zr": {"least_angstrom": 2.93, "mean_angstrom": 3.03, "film_atoms": 13, "film_atoms_near_the_least": 13, "near_means_within_angstrom": 0.35}, "Al–C": {"least_angstrom": 1.99, "mean_angstrom": 2.54, "film_atoms": 13, "film_atoms_near_the_least": 9, "near_means_within_angstrom": 0.35}}, "in_the_top_angstrom_of_a_cell_of_the_bare_face": "1 C and 1 Zr", "area_angstrom2": 99.5, "film_principal_strains": [-0.0191, -0.0191], "angle_as_laid_between_film_shortest_in_plane_bond_and_face_shortest_repeat_degrees": 33.7, "k_mesh": [3, 3, 1], "structure_relaxed_by_PET_MAD": {"cell_angstrom": [[9.977, 0.0, 0.0], [0.0, 9.977, 0.0], [0.0, 0.0, 26.881]], "elements": ["Zr", "Zr", "Zr", "Zr", "Zr", "Zr", "Zr", "Zr", "Zr", "C", "C", "C", "C", "C", "C", "C", "C", "C", "Zr", "Zr", "Zr", "Zr", "Zr", "Zr", "Zr", "Zr", "Zr", "C", "C", "C", "C", "C", "C", "C", "C", "C", "Zr", "Zr", "Zr", "Zr", "Zr", "Zr", "Zr", "Zr", "Zr", "C", "C", "C", "C", "C", "C", "C", "C", "C", "Zr", "Zr", "Zr", "Zr", "Zr", "Zr", "Zr", "Zr", "Zr", "C", "C", "C", "C", "C", "C", "C", "C", "C", "Al", "Al", "Al", "Al", "Al", "Al", "Al", "Al", "Al", "Al", "Al", "Al", "Al", "Al", "Al", "Al", "Al", "Al", "Al", "Al", "Al", "Al", "Al", "Al", "Al", "Al", "Al", "Al", "Al", "Al", "Al", "Al", "Al", "Al", "Al", "Al", "Al", "Al", "Al", "Al", "Al", "Al", "Al", "Al", "Al", "Al", "Al", "Al", "Al", "Al", "Al", "Al"], "positions_angstrom": [[1.663, 1.663, 5.564], [1.663, 4.988, 5.564], [1.663, 8.314, 5.564], [4.988, 1.663, 5.564], [4.988, 4.988, 5.564], [4.988, 8.314, 5.564], [8.314, 1.663, 5.564], [8.314, 4.988, 5.564], [8.314, 8.314, 5.564], [0.0, 9.976, 5.5], [0.0, 3.324, 5.5], [0.0, 6.65, 5.5], [3.326, 9.976, 5.5], [3.326, 3.324, 5.5], [3.326, 6.65, 5.5], [6.651, 9.976, 5.5], [6.651, 3.324, 5.5], [6.651, 6.65, 5.5], [0.0, 0.0, 7.834], [0.0, 3.326, 7.834], [0.0, 6.651, 7.834], [3.326, 0.0, 7.834], [3.326, 3.326, 7.834], [3.326, 6.651, 7.834], [6.651, 0.0, 7.834], [6.651, 3.326, 7.834], [6.651, 6.651, 7.834], [1.663, 1.663, 7.834], [1.663, 4.988, 7.834], [1.663, 8.314, 7.834], [4.988, 1.663, 7.834], [4.988, 4.988, 7.834], [4.988, 8.314, 7.834], [8.314, 1.663, 7.834], [8.314, 4.988, 7.834], [8.314, 8.314, 7.834], [1.669, 1.675, 10.157], [1.675, 4.985, 10.176], [1.676, 8.311, 10.157], [4.996, 1.674, 10.176], [4.991, 4.99, 10.196], [4.986, 8.306, 10.176], [8.306, 1.669, 10.157], [8.306, 4.995, 10.176], [8.312, 8.306, 10.157], [0.002, -0.002, 10.183], [-0.002, 3.325, 10.194], [0.005, 6.648, 10.196], [3.329, 0.002, 10.195], [3.33, 3.323, 10.22], [3.327, 6.647, 10.221], [6.652, -0.005, 10.195], [6.654, 3.326, 10.22], [6.65, 6.65, 10.221], [0.004, 9.978, 12.402], [-0.021, 3.318, 12.431], [0.029, 6.66, 12.433], [3.322, 10.003, 12.432], [3.324, 3.305, 12.514], [3.308, 6.657, 12.514], [6.665, 9.953, 12.432], [6.677, 3.321, 12.515], [6.661, 6.674, 12.516], [1.649, 1.661, 12.495], [1.656, 4.976, 12.532], [1.664, 8.332, 12.495], [5.005, 1.652, 12.533], [4.992, 4.989, 12.534], [4.98, 8.325, 12.533], [8.321, 1.646, 12.496], [8.328, 5.0, 12.532], [8.335, 8.316, 12.497], [18.31, 11.397, 14.498], [13.382, 12.991, 15.551], [11.384, 14.731, 14.547], [16.935, 13.375, 15.55], [14.968, 14.958, 14.516], [13.0, 16.545, 15.549], [11.636, 18.53, 14.497], [18.547, 15.191, 14.545], [16.552, 16.928, 15.549], [14.74, 18.547, 14.546], [11.396, 11.634, 14.495], [18.534, 18.305, 14.499], [15.202, 11.382, 14.547], [9.986, 9.974, 16.214], [13.806, 10.678, 17.087], [11.429, 12.151, 17.288], [17.778, 11.415, 17.284], [15.301, 12.989, 17.472], [13.004, 14.628, 17.473], [10.687, 16.118, 17.086], [19.244, 13.795, 17.095], [16.936, 15.292, 17.472], [14.637, 16.922, 17.471], [12.159, 18.491, 17.287], [18.509, 17.772, 17.283], [16.128, 19.233, 17.098], [19.574, 11.89, 19.387], [13.435, 12.658, 19.387], [11.133, 14.193, 19.387], [17.272, 13.425, 19.387], [14.97, 14.96, 19.387], [12.668, 16.495, 19.387], [10.365, 18.03, 19.387], [18.807, 15.727, 19.387], [16.505, 17.262, 19.387], [14.202, 18.797, 19.387], [11.9, 10.356, 19.387], [18.04, 19.565, 19.387], [15.737, 11.123, 19.387], [9.982, 9.972, 21.382], [13.819, 10.739, 21.382], [11.516, 12.274, 21.382], [17.656, 11.506, 21.382], [15.354, 13.041, 21.382], [13.051, 14.576, 21.382], [10.749, 16.111, 21.382], [19.191, 13.809, 21.382], [16.888, 15.344, 21.382], [14.586, 16.878, 21.382], [12.284, 18.413, 21.382], [18.423, 17.646, 21.382], [16.121, 19.181, 21.382]]}, "structure_relaxed_by_DFT": {"cell_angstrom": [[9.977, 0.0, 0.0], [0.0, 9.977, 0.0], [0.0, 0.0, 26.881]], "elements": ["Zr", "Zr", "Zr", "Zr", "Zr", "Zr", "Zr", "Zr", "Zr", "C", "C", "C", "C", "C", "C", "C", "C", "C", "Zr", "Zr", "Zr", "Zr", "Zr", "Zr", "Zr", "Zr", "Zr", "C", "C", "C", "C", "C", "C", "C", "C", "C", "Zr", "Zr", "Zr", "Zr", "Zr", "Zr", "Zr", "Zr", "Zr", "C", "C", "C", "C", "C", "C", "C", "C", "C", "Zr", "Zr", "Zr", "Zr", "Zr", "Zr", "Zr", "Zr", "Zr", "C", "C", "C", "C", "C", "C", "C", "C", "C", "Al", "Al", "Al", "Al", "Al", "Al", "Al", "Al", "Al", "Al", "Al", "Al", "Al", "Al", "Al", "Al", "Al", "Al", "Al", "Al", "Al", "Al", "Al", "Al", "Al", "Al", "Al", "Al", "Al", "Al", "Al", "Al", "Al", "Al", "Al", "Al", "Al", "Al", "Al", "Al", "Al", "Al", "Al", "Al", "Al", "Al", "Al", "Al", "Al", "Al", "Al", "Al"], "positions_angstrom": [[1.663, 1.663, 5.564], [1.663, 4.988, 5.564], [1.663, 8.314, 5.564], [4.988, 1.663, 5.564], [4.988, 4.988, 5.564], [4.988, 8.314, 5.564], [8.314, 1.663, 5.564], [8.314, 4.988, 5.564], [8.314, 8.314, 5.564], [0.0, 9.976, 5.5], [0.0, 3.324, 5.5], [0.0, 6.65, 5.5], [3.326, 9.976, 5.5], [3.326, 3.324, 5.5], [3.326, 6.65, 5.5], [6.651, 9.976, 5.5], [6.651, 3.324, 5.5], [6.651, 6.65, 5.5], [0.0, 0.0, 7.834], [0.0, 3.326, 7.834], [0.0, 6.651, 7.834], [3.326, 0.0, 7.834], [3.326, 3.326, 7.834], [3.326, 6.651, 7.834], [6.651, 0.0, 7.834], [6.651, 3.326, 7.834], [6.651, 6.651, 7.834], [1.663, 1.663, 7.834], [1.663, 4.988, 7.834], [1.663, 8.314, 7.834], [4.988, 1.663, 7.834], [4.988, 4.988, 7.834], [4.988, 8.314, 7.834], [8.314, 1.663, 7.834], [8.314, 4.988, 7.834], [8.314, 8.314, 7.834], [1.666, 1.67, 10.153], [1.671, 4.985, 10.171], [1.67, 8.311, 10.153], [4.992, 1.671, 10.171], [4.988, 4.988, 10.183], [4.985, 8.305, 10.171], [8.307, 1.665, 10.153], [8.306, 4.992, 10.171], [8.311, 8.307, 10.153], [0.0, -0.0, 10.171], [-0.002, 3.327, 10.194], [0.003, 6.65, 10.193], [3.327, 0.002, 10.193], [3.33, 3.328, 10.213], [3.328, 6.646, 10.213], [6.65, -0.003, 10.193], [6.649, 3.33, 10.213], [6.646, 6.649, 10.213], [0.0, 9.976, 12.388], [-0.021, 3.32, 12.423], [0.021, 6.656, 12.423], [3.32, 9.997, 12.423], [3.325, 3.307, 12.491], [3.308, 6.651, 12.492], [6.656, 9.955, 12.423], [6.669, 3.324, 12.491], [6.652, 6.668, 12.491], [1.649, 1.658, 12.501], [1.663, 4.973, 12.54], [1.658, 8.328, 12.501], [5.003, 1.662, 12.54], [4.988, 4.988, 12.553], [4.974, 8.314, 12.54], [8.319, 1.648, 12.501], [8.314, 5.003, 12.54], [8.328, 8.319, 12.501], [18.314, 11.393, 14.495], [13.371, 12.958, 15.589], [11.362, 14.731, 14.557], [16.974, 13.368, 15.589], [14.967, 14.963, 14.546], [12.963, 16.558, 15.591], [11.618, 18.533, 14.496], [18.571, 15.203, 14.558], [16.56, 16.97, 15.591], [14.73, 18.57, 14.557], [11.394, 11.616, 14.496], [18.536, 18.311, 14.495], [15.203, 11.36, 14.558], [9.977, 9.973, 16.19], [13.824, 10.699, 17.234], [11.425, 12.144, 17.325], [17.784, 11.419, 17.325], [15.329, 13.003, 17.514], [13.012, 14.6, 17.515], [10.706, 16.104, 17.234], [19.231, 13.817, 17.234], [16.926, 15.321, 17.514], [14.608, 16.917, 17.516], [12.151, 18.505, 17.324], [18.51, 17.777, 17.324], [16.111, 19.224, 17.235], [19.573, 11.89, 19.44], [13.434, 12.657, 19.44], [11.131, 14.192, 19.44], [17.271, 13.425, 19.44], [14.968, 14.96, 19.44], [12.666, 16.494, 19.44], [10.364, 18.029, 19.44], [18.806, 15.727, 19.44], [16.503, 17.262, 19.44], [14.201, 18.797, 19.44], [11.899, 10.355, 19.44], [18.038, 19.564, 19.44], [15.736, 11.122, 19.44], [9.98, 9.971, 21.435], [13.817, 10.739, 21.435], [11.515, 12.274, 21.435], [17.654, 11.506, 21.435], [15.352, 13.041, 21.435], [13.05, 14.576, 21.435], [10.748, 16.111, 21.435], [19.189, 13.808, 21.435], [16.887, 15.343, 21.435], [14.585, 16.878, 21.435], [12.282, 18.413, 21.435], [18.422, 17.646, 21.435], [16.12, 19.18, 21.435]]}, "notes_on_the_results": {"warnings": ["The first layer's atoms have moved sideways against one another by 0.8 Å in rms, so that layer has turned or rearranged under the rest of the film, and the results are for that structure. In PET-MAD this placing takes 2.11 J/m² to part, against a median of 2.11 for all 16.", "Relaxed from where they part, the two sides would give 2.38 J/m². The work to part is less, since a side lies lower when it's relaxed as it was first made.", "By PET-MAD's energies of known phases, these two would react, by 0.09 eV an atom. This is their contact before any new phase has grown."]}, "run_times": ["search of a film's placings with PET-MAD (124 atoms): 118 s on 16 vCPUs (Intel Xeon).", "r²SCAN+rVV10 relaxation of a slab, 5 runs (52 to 124 atoms): 50 to 543 s each on 16 vCPUs (Intel Xeon)."]}